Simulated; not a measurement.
{"formula": "Ba2GeTe2S2", "space_group": "P2_1/m", "property": "orbital make-up of the electronic states", "method": {"name": "r²SCAN+rVV10, with Löwdin's projections of the states", "program": "our DFT code", "known_error": "In our tests on 61 crystals, our DFT code and VASP agreed within 0.05 eV on a centre and 1 point on a share nine times in ten, but another choice of orbitals often changes a share by 10 to 60% of itself, and typically moves a centre by 0.1 eV, or by 0.3 for an early metal's d and 0.7 for a metal's p."}, "notes": ["Our DFT code projects the states on free atoms' orbitals, made orthogonal by Löwdin's method, and our own script averages over energy, so counts and shares are approximate.", "A shell's centre is the mean energy of the middle 80% of its filled states, over all its element's atoms, and its marks are the means around their 10% and 90% points. Its count includes its share of the bonds, so a formally empty shell has one too.", "Energies are from the valence-band top, and states are counted down to −17 eV. A shell may have gaps between its marks, so its centre is a mean and needn't be a level. Weight in a distant band can pull a mark far out, and the centre too.", "The shares of the highest filled and the lowest empty state are means over any states that are degenerate with them. Those within 0.3 eV can differ, since a flatter band nearby can outweigh that state.", "The rest of the states lies in shells that aren't named, such as most elements' outer s, or in no orbital, as between the atoms. Most metals' empty p shells aren't projected on, so their neighbours' counts and shares take in part of that weight.", "The empty d shell of Ba is projected on for the shares, and not for the counts.", "The d shell of Ba is wide enough to take in part of the neighbours' states, so its weight in the filled states can be too high.", "These states are calculated without spin–orbit coupling, which would split Ba 5p and Te 5p.", "The remaining notes are on the crystal's structure and ground state.", "Without spin–orbit coupling, a narrow gap in r²SCAN+rVV10 of a compound of Sb, Te, Hg or Tl can be too wide as well as too narrow.", "With spin–orbit coupling a gap in r²SCAN+rVV10 is usually too narrow, so it needn't be nearer the real one than the gap without."], "structure": {"cell": {"a": 7.319, "b": 7.034, "c": 9.111, "beta": 108.2}, "sites": [["Ba", "2e", 0.2117, 0.25, 0.0529], ["Ba", "2e", 0.2097, 0.25, 0.5521], ["Ge", "2e", 0.7841, 0.25, 0.1963], ["Te", "2e", 0.6121, 0.25, 0.4032], ["Te", "2e", 0.6139, 0.25, 0.9036], ["S", "4f", 0.0144, 0.504, 0.7519]], "relaxed_in": "r²SCAN+rVV10", "starting_structure": "a calculated one from the Open Quantum Materials Database"}, "values": {"filled_shells": {"Ba 5p": {"electrons_per_atom": 6.0, "centre_eV": -12.84, "lower_mark_eV": -13.4, "upper_mark_eV": -12.1}, "Ge 4s": {"electrons_per_atom": 1.3, "centre_eV": -9.74, "lower_mark_eV": -14.2, "upper_mark_eV": -6.9}, "Ge 4p": {"electrons_per_atom": 2.4, "centre_eV": null, "lower_mark_eV": null, "upper_mark_eV": -3.0}, "Te 5s": {"electrons_per_atom": 1.8, "centre_eV": -10.27, "lower_mark_eV": -11.3, "upper_mark_eV": -6.7}, "Te 5p": {"electrons_per_atom": 4.8, "centre_eV": -1.6, "lower_mark_eV": -4.2, "upper_mark_eV": -0.6}, "S 3p": {"electrons_per_atom": 5.0, "centre_eV": -2.52, "lower_mark_eV": -4.9, "upper_mark_eV": -1.2}}, "shares_within_0.3_eV_of_the_valence_band_top_percent": {"Te 5p": 84, "S 3p": 10, "Ba 5d": 3, "the rest": 2}, "shares_within_0.3_eV_of_the_conduction_band_bottom_percent": {"Te 5p": 34, "Ge 4s": 23, "Ba 5d": 15, "S 3p": 10, "Ge 4p": 6, "Te 5s": 2, "the rest": 9}, "shares_of_the_highest_filled_state_percent": {"Te 5p": 85, "S 3p": 11, "Ba 5d": 2, "the rest": 2}, "shares_of_the_lowest_empty_state_percent": {"Te 5p": 33, "Ge 4s": 21, "Ba 5d": 19, "S 3p": 9, "Ge 4p": 6, "Te 5s": 1, "the rest": 10}}, "ground_state": {"method": "r²SCAN+rVV10", "program": "our DFT code", "energy_above_hull_meV_per_atom": 0, "magnetic_order": "none"}, "notes_on_the_results": {"notes": ["Part of Ge 4p lies far down, among the s bands, which pull its lower mark down to −12.4 eV, and can pull its centre too, which comes out at −5.68 eV, so neither is given as a value.", "The highest energy at which Ba 5p holds most of the states is −12.30 eV, with no empty range between that and the next filled states."]}, "run_times": {"this_property": ["Our DFT code, r²SCAN+rVV10 single point with density of states, 2 runs (14 atoms, 48 k-points, 448-point k-mesh for the density of states): 42 to 46 s each on 16 vCPUs (AMD EPYC).", "Of these, the runs added for the analysis of the shells (methods run: r²SCAN+rVV10) used 12 vCPU-minutes.", "Of these, the runs added for the analysis of the band edges (methods run: r²SCAN+rVV10) used 11 vCPU-minutes.", "A calculation may also rest on runs that weren't added for it."]}}